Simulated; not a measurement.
{"formula": "Ba4Bi3SbO12", "space_group": "C2/m", "property": "relaxed structure and formation energy", "method": {"name": "r²SCAN", "program": "dft", "known_error": "On oxides and halides in our tests, it missed measured formation enthalpies by 0.07 eV per atom and volumes by 1% on average. Its competing phases and elements may have used any of our builds. Put on one zero, their energies agreed within 0.13 meV per atom in nine of ten, but about one magnetic run in fifty ended in another state."}, "notes": ["A learned potential took the relaxation's first steps, and DFT finished it. No distortion of lower symmetry was looked for, except any that an order of spins or orbitals brings, so the crystal may be unstable against one.", "The values with spin–orbit coupling rest on a further run, with no atom moved. All the others leave it out. In our tests on four compounds of Pb, formation energies lay 0.12 eV per atom below measured enthalpies on average without the coupling, and 0.03 below with it.", "The hull is built from a list of measured and predicted phases of these elements, in the same method. Most of those were relaxed by a learned potential and then loosely by DFT, which in a few left the potential's cell as it was.", "Without spin–orbit coupling, which lowers free atoms of Tl, Pb, Bi and Po, the cohesive energy is too high.", "A label such as Ba1 counts that element's sites, in the structure's order.", "The formation energy is relative to bcc Ba, rhombohedral Bi, rhombohedral Sb and O₂ molecules.", "Our list of phases has no other structure of this formula, so none was compared."], "caution": "Some of these results are doubtful; see the notes after them.", "values": {"formation_energy_eV_per_atom": -2.113, "energy_above_hull_meV_per_atom": 2, "cohesive_energy_eV_per_atom": 4.69, "band_gap_eV": 0.99, "density_g_per_cm3": 7.66, "volume_Å3_per_atom": 16.15, "magnetic_order": "none", "formation_energy_with_spin_orbit_eV_per_atom": -2.036, "band_gap_with_spin_orbit_eV": 0.9, "dimensions_of_bonding": 3, "is_polar": false, "nearest_neighbours_Å": {"Sb–O": 2.0, "Bi–O": 2.12, "Ba–O": 2.7}, "neighbours": {"Ba1": "12 O at 2.70 to 3.38 Å [distorted BaO₁₂ cuboctahedron]", "Ba2": "11 O at 2.72 to 3.27 Å [1 more O at 3.55 Å]", "Bi1": "6 O at 2.12 Å [BiO₆ octahedron]", "Bi2": "6 O at 2.27 to 2.37 Å [BiO₆ octahedron]", "Sb": "6 O (2 at 2.00 and 4 at 2.01 Å) [SbO₆ octahedron]", "O1": "2 Bi at 2.12 and 2.27 Å (157° apart) and 3 Ba (1 at 2.70 and 2 at 3.08 Å)", "O2": "1 Sb at 2.00 Å, 1 Bi at 2.37 Å (Sb–O–Bi 161°) and 4 Ba (1 at 2.72, 2 at 3.08 and 1 at 3.34 Å)", "O3": "1 Sb at 2.01 Å, 1 Bi at 2.34 Å (Sb–O–Bi 166°) and 4 Ba (1 at 2.81, 1 at 2.86 and 2 at 3.25 Å)", "O4": "2 Bi at 2.12 and 2.28 Å (163° apart) and 4 Ba (2 at 2.84, 1 at 3.27 and 1 at 3.38 Å)"}, "shortest_distances_of_other_pairs_Å": {"Ba–Bi": 3.67, "Ba–Sb": 3.7}, "lowest_mixture_of_other_formulas": [{"formula": "BaBiO3", "space_group": "C2/m", "share_of_atoms": 0.5, "formation_energy_eV_per_atom": -1.995, "structure_is_from": "the Materials Project"}, {"formula": "Ba2BiSbO6", "space_group": "C2/m", "share_of_atoms": 0.5, "formation_energy_eV_per_atom": -2.236, "structure_is_from": "the Materials Project"}], "energy_above_that_mixture_meV_per_atom": 2}, "structure": {"cell": {"a": 10.55, "b": 6.095, "c": 10.618, "beta": 108.92}, "sites": [["Ba", "4i", 0.1297, 0, 0.3831], ["Ba", "4i", 0.3763, 0, 0.1275], ["Bi", "2a", 0, 0, 0], ["Bi", "4i", 0.2473, 0, 0.7482], ["Sb", "2d", 0, 0.5, 0.5], ["O", "4i", 0.0832, 0, 0.843], ["O", "4i", 0.4129, 0, 0.6421], ["O", "8j", 0.1295, 0.2682, 0.5986], ["O", "8j", 0.139, 0.2436, 0.1005]], "relaxed_in": "r²SCAN", "before_relaxation": {"source": "a guess, made by putting other elements into another crystal's structure, and relaxing or resizing it with learned potentials", "space_group": "C2/m", "cell": {"a": 10.552, "b": 6.091, "c": 10.608, "beta": 108.93}, "sites": [["Ba", "4i", 0.1291, 0, 0.3826], ["Ba", "4i", 0.376, 0, 0.1272], ["Bi", "2a", 0, 0, 0], ["Bi", "4i", 0.2477, 0, 0.7475], ["Sb", "2d", 0, 0.5, 0.5], ["O", "4i", 0.0831, 0, 0.8442], ["O", "4i", 0.4129, 0, 0.6425], ["O", "8j", 0.1299, 0.2681, 0.5987], ["O", "8j", 0.138, 0.2422, 0.1003]]}}, "notes_on_the_results": {"notes": ["Through its 12 O, Ba1 shares faces with 6 Ba, 5 Bi and 3 Sb, and corners with 11 Ba. Through its 11 O, Ba2 shares faces with 4 Ba, 5 Bi and 1 Sb, edges with 2 Ba and 2 Bi, and corners with 11 Ba. Through its 6 O, Bi1 shares faces with 6 Ba, edges with 2 Ba, and corners with 6 Bi (Bi–O–Bi 157 to 163°). Through its 6 O, Bi2 shares faces with 7 Ba, an edge with 1 Ba, and corners with 3 Bi (Bi–O–Bi 157 to 163°) and 3 Sb. Through its 6 O, Sb shares faces with 8 Ba, and corners with 6 Bi.", "The relaxed crystal is itself among the listed phases, one built by analogy with a form of Ba₄PbBi₃O₁₂.", "No moments survive from a start with parallel spins.", "Whether the band gap is direct is left open, since the calculated cell is nearly 2 copies of a smaller one, whose bands it folds together.", "At its size, the gap in r²SCAN is typically 20 to 40% too narrow, by our tests, and can be under half the real one."]}, "run_times": {"relaxation_and_ground_state": ["The learned potential PET-MAD, first guess at the structure, which DFT may not use (20 atoms): 18 s on 4 vCPUs (AMD EPYC).", "r²SCAN single point, 2 runs (20 atoms): 13 s (32 k-points) and 22 s (36 k-points, spin-polarised) on 4 vCPUs (AMD EPYC).", "r²SCAN single point (20 atoms, 108 k-points): 13 s on 16 vCPUs (AMD EPYC).", "r²SCAN relaxation (20 atoms, 36 k-points, 8 steps): 12 s on 16 vCPUs (AMD EPYC).", "r²SCAN single point with band energies, 3 runs (20 atoms, 75 k-points): from 11 s (bands at 42 k-points) to 23 s (bands at 140 k-points) on 16 vCPUs, summing to 56 s.", "r²SCAN+SOC single point with band energies (20 atoms, 32 k-points, bands at 10 k-points): 22 s on 16 vCPUs (AMD EPYC).", "Together these used 31 vCPU-minutes."]}}